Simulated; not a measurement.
{"title": "Selective deposition: binding and first reactions of Si₃H₈ [trisilane] on Si₀.₅Ge₀.₅(100)-(2×1), with one Cl on each dimer atom", "notation": "A star marks what is bound to the surface. SiH₃ is silyl.", "series": [{"series": "Selective deposition: Si₃H₈ [trisilane] on each surface", "what_changes": "the surface"}, {"series": "Selective deposition: each precursor on Si₀.₅Ge₀.₅(100)-(2×1), with one Cl on each dimer atom", "what_changes": "the precursor"}], "method": {"slab": "The slab was cut from the bulk crystal, with 7 atomic layers and an H-capped back. The lowest 2 layers and their H are held. For this record DFT relaxed all but the 32 held atoms of the slab's 80 (Ge₂₈Si₂₈H₁₆Cl₈), in a periodic cell of 11.07 by 11.07 Å at 90° (1.22 nm²) that is 32.5 Å high.", "dft": "Plane-wave PAW DFT, with a cutoff of 510 eV (around which the plane waves fade out), a 2×2 mesh of k-points shifted from Γ by 0.5 and 0.5 of a step, Gaussian smearing of 0.01 eV and a dipole correction. Each gas is one molecule in a box, at the same cutoff. Structures were converged on r²SCAN+rVV10's own forces, to 0.03 eV/Å unless a doubt says otherwise, by our optimiser, in which a learned potential only chooses the next point. Each energy is then a single point with a search for lower electronic states, magnetic ones included. The values in HSE06-D3(BJ), optB88-vdW, rev-vdW-DF2 and ωB97M-V are such single points on r²SCAN+rVV10's structures, and not those methods' own minima or saddles.", "search_for_poses": "Poses of the whole molecule were proposed by the learned potential PET-MAD-S 1.6.0 and another learned potential, from 240 starts and by brief heating. DFT relaxed 7 of the lowest. The bound state is the lowest that stayed whole, of those and of the reactions' own starts, and a lower one may exist.", "search_for_reactions": "The sorts of reaction were chosen by rule, from the molecule's groups and the face's sites. Each was searched with the potential PET-MAD (PET-MAD-S 1.6, learned from r²SCAN without spin), with D3(BJ) added, from many docked starts at a few sites of each kind and from the lowest poses, by climbing from half-made bonds and by driving them. A second search with a learned potential proposed further paths. DFT followed the likeliest paths of the likeliest sorts, going by their tops and by how firmly their products are held. A product is its own path's, and a lower one may lie at another site. A saddle has a negative curvature in DFT, and was followed down on both sides. No barrier was searched for between the gas, the bound state and a path's own start. A lower path, or another reaction altogether, may exist.", "warnings": "The optimiser's points go through the program's interface for dynamics, which can warn of a trajectory's energy whenever the search jumps to an unrelated structure. A real change of electronic state at a given structure shows against its single point, and is then listed as a doubt.", "states": "All of these are r²SCAN+rVV10's, unless a key names another method. An atom's number is its place in the cell, and a bonded neighbour is any atom within about 1.3 times the sum of the covalent radii, which at a saddle can be a mere contact. Energies count from the surface before the step, with any arriving gas far away. An imaginary wavenumber is from DFT's curvature along a direction that the optimiser's model gave, so its size is a lower limit. Bader's charges are left out where their basins were doubtful, and on a slab with covalent bonds between like atoms, where their signs can mislead. Löwdin's are on another scale, and are too positive by the electrons that their orbitals miss, as their mean shows. A slab's gap and edges are those of the whole thin slab at its k-points, surface states and underside included, so they aren't the material's own. Those points omit Γ, so they can overstate even the slab's gap, and serve only to compare states. Where a molecule has no bound empty level, its LUMO is a state of its box. The dipole is the whole cell's, and is positive where its positive end is on top. Lists of vibrations hold the other atoms still, and so can give a smaller imaginary one. Positions are those of the molecule and the atoms that hold it, with the vacuum along +z."}, "known_errors": ["This method's transition states missed our check against measurements: r²SCAN+rVV10 put 18 of 19, mostly of small molecules on silicon and metals, lower against the gas than experiments do, and was off by 0.38 eV on average (76% of their mean size, or 3.7 decades in a rate at 250 °C), and rev-vdW-DF2 by 0.30 eV (59%). A second check judged r²SCAN+rVV10's mean errors by pass marks that we fixed beforehand. Its measurements are mostly of small molecules, and its desorptions mostly of weakly bound ones, near 200 K. The 55 free-energy barriers to desorption from metals were 22% off, mostly too high, which passes, but is no better than guessing one value for all (rev-vdW-DF2 was 30% off, mostly too low, and misses). Without Au and Ag r²SCAN+rVV10's error is 32%, which would miss. The 31 on bare oxides and graphite were 18% off, which passes (rev-vdW-DF2 was 29% off, and misses). The 20 prefactors of desorption were 1.5 decades off, mostly too high, which only just passes, but is no better than guessing one value for all. The 16 free-energy barriers to a first reaction on metals were 26% off, mostly too low, which misses (rev-vdW-DF2 was 26% off, mostly too low, and misses). The 14 free-energy barriers to a layer's decomposition on metals were 51% off, mostly too high, which misses, and is no better than guessing one value for all (rev-vdW-DF2 was 50% off, and misses). The worst was four times too high, in a perfect layer that left its fragments no free site, and 3 more layers gave no value. The 10 chances that a precursor reacts at a collision were 4.2 decades off, too high in 8, which misses, and is no better than guessing one value for all (rev-vdW-DF2 was 4.0 decades off, too high in 8, and misses). About half of those references are our estimates from the dose that saturates a face, whereas the calculation is for its best site. The 12 chances that H₂ or CH₄ reacts at a collision with a metal were 1.6 decades off, too high in 12, which passes (rev-vdW-DF2 was 1.0 decades off, too high in 10, and passes). The 43 full layers' densities were 27% off, which misses. On metals the outcome was right for 42 of 43 molecules that react on heating, and 18 of 27 that leave whole, which misses. Another 5 of its slowest cases hadn't ended. No rate was checked for a precursor of Mo, Ru or Hf, on a native oxide, or for any precursor on a layer.", "In r²SCAN+rVV10, 39 bound states moved by 0.02 eV on average (1% of the binding), and by 0.2 eV at most. The tops of 34 fastest reactions moved by 0.11 eV (11% of the barrier): four were lower by 0.1 to 0.5 eV, and three were higher, the worst by 0.8 and 1.2 eV. Once a slower reaction's top fell by 0.5 eV, which made it the fastest. Both searches share their potentials and their rules for sites, so they can miss the same path.", "Outside the rates, energies are electronic ones, extrapolated to no smearing, with no zero-point, thermal or entropy terms and no spin–orbit coupling. They hold for this slab and coverage, and the slab's size wasn't varied for this case.", "The face is one ideal slab, without steps, defects or impurities other than any that its description names, and it carries one such molecule in each cell.", "These are calculated steps on ideal slabs, and no forecast of whether or where a film grows, even where the methods agree. A rule that we built on such steps called 22 of 50 published cases of selective deposition rightly (44%), where always saying “no selectivity” gets 25."], "doubts": ["The alloy is one random arrangement, with each layer half Ge and every dimer Si–Ge, whereas Ge gathers at a real face."], "binding": {"value": {"quantity": "adsorption energy, which is negative where it binds. With its sign turned it's the barrier to desorption, if none lies in the way of adsorption", "eV": {"r²SCAN+rVV10": -0.32, "HSE06-D3(BJ)": -0.43, "optB88-vdW": -0.46, "rev-vdW-DF2": -0.32, "ωB97M-V": -0.39}, "agreement": "The slab's 5 methods with dispersion agree on the sign, and span 0.14 eV, or 44% of r²SCAN+rVV10's value."}, "relaxed_poses_above_the_lowest_in_r²SCAN+rVV10_eV": "0.00 (it reacted), 0.54, 0.54, 0.54, 0.55, 0.55, 0.56. These are the relaxations' own energies, before any search for a lower magnetic state.", "held_by": "no bond or hydrogen bond, going by distances", "shortest_distances_Å": {"its Si to the face's Cl": 3.79}, "states": {"the surface alone": {"bonded_neighbours_Å": {"Cl78": "Ge54 2.16", "Cl79": "Si55 2.05"}, "loewdin_charges_e": {"Cl78": -0.22, "Cl79": -0.17, "mean of all atoms": 0.04}, "gap_eV": {"r²SCAN+rVV10": 1.48, "HSE06-D3(BJ)": 1.89}, "band_edges_from_the_vacuum_eV": {"r²SCAN+rVV10": {"highest_filled": -6.31, "lowest_empty": -4.83}, "HSE06-D3(BJ)": {"highest_filled": -6.61, "lowest_empty": -4.71}}, "dipole_e_Å": -0.9}, "the free molecule": {"bonded_neighbours_Å": {"Si81": "H82 1.49, H83 1.49, Si84 2.34, Si88 2.34", "Si84": "H86 1.48, H87 1.48, H85 1.48, Si81 2.34"}, "loewdin_charges_e": {"Si81": 0.24, "Si84": 0.4, "mean of all atoms": 0.05}, "homo_lumo_gap_eV": {"r²SCAN+rVV10": 6.35, "HSE06-D3(BJ)": 6.89}}, "the bound molecule": {"bonded_neighbours_Å": {"Cl78": "Ge54 2.16", "Cl79": "Si55 2.05", "Si81": "H83 1.49, H82 1.49, Si84 2.34, Si88 2.34", "Si84": "H87 1.48, H86 1.49, H85 1.49, Si81 2.34"}, "loewdin_charges_e": {"Cl78": -0.21, "Cl79": -0.17, "Si81": 0.23, "Si84": 0.39, "mean of all atoms": 0.04}, "gap_eV": {"r²SCAN+rVV10": 1.48, "HSE06-D3(BJ)": 1.89}, "dipole_e_Å": -0.95}}, "vibrations": {"method": "r²SCAN+rVV10, harmonic, with imaginary wavenumbers written as negative", "moving_atoms": "H8Si3", "zero_point_energy_less_the_reactants_eV": 0.02, "wavenumbers_per_cm": [2225, 2218, 2214, 2211, 2210, 2204, 2200, 2182, 947, 944, 942, 936, 920, 878, 862, 707, 703, 589, 560, 463, 427, 422, 383, 318, 136, 118, 100, 72, 68, 44, 31, 23, 20]}, "positions_Å": "Ge54 13.31 8.88 15.09; Si55 11.54 10.61 15.06; Cl78 13.84 8.41 17.14; Cl79 11.02 11.17 16.96; Si81 10.98 8.95 20.04; H82 10.90 7.88 21.08; H83 11.00 8.30 18.71; Si84 12.96 10.15 20.39; H85 12.93 10.77 21.73; H86 14.14 9.24 20.32; H87 13.13 11.22 19.37; Si88 9.09 10.31 20.27; H89 7.84 9.52 20.06; H90 9.10 11.43 19.29; H91 9.05 10.88 21.64"}, "reactions": [{"sort": "a swap of its H for the face's Cl", "equation": "Cl* + Si₃H₈ → H* + SiH(SiH₃)₂Cl", "reacting_bonds": {"where_the_path's_search_began": "in place of a Cl atom bonded to one Ge", "bonds_to_form": ["Si81–Cl80", "H83–Ge56"], "bonds_to_break": ["Si81–H83"], "bonds_free_to_break_or_stay": ["Cl80–Ge56"]}, "outcome": "One saddle was found on the path.", "values": [{"quantity": "barrier, from the bound molecule to the highest saddle", "eV": {"r²SCAN+rVV10": 1.42, "HSE06-D3(BJ)": 1.39, "optB88-vdW": 1.34, "rev-vdW-DF2": 1.34, "ωB97M-V": 1.36}, "agreement": "The slab's 5 methods with dispersion span 0.08 eV, or 6% of r²SCAN+rVV10's value."}, {"quantity": "energy of the highest saddle, from the reactants apart", "eV": {"r²SCAN+rVV10": 1.1, "HSE06-D3(BJ)": 0.96, "optB88-vdW": 0.88, "rev-vdW-DF2": 1.03, "ωB97M-V": 0.98}, "agreement": "The slab's 5 methods with dispersion agree on the sign, and span 0.22 eV, or 20% of r²SCAN+rVV10's value."}, {"quantity": "reaction energy with all the products on the surface, from the reactants apart", "eV": {"r²SCAN+rVV10": -0.57, "HSE06-D3(BJ)": -0.68, "optB88-vdW": -0.67, "rev-vdW-DF2": -0.55, "ωB97M-V": -0.7}, "agreement": "The slab's 5 methods with dispersion agree on the sign, and span 0.15 eV, or 26% of r²SCAN+rVV10's value."}, {"quantity": "reaction energy with the by-product in the gas, from the reactants apart", "eV": {"r²SCAN+rVV10": -0.2, "HSE06-D3(BJ)": -0.16, "optB88-vdW": -0.13, "rev-vdW-DF2": -0.17, "ωB97M-V": -0.24}, "agreement": "The slab's 5 methods with dispersion agree on the sign, and span 0.11 eV, or 55% of r²SCAN+rVV10's value."}, {"quantity": "desorption energy of the by-product, which includes the surface's relaxation afterwards, with no barrier searched for", "eV": {"r²SCAN+rVV10": 0.37, "HSE06-D3(BJ)": 0.52, "optB88-vdW": 0.54, "rev-vdW-DF2": 0.38, "ωB97M-V": 0.46}, "agreement": "The slab's 5 methods with dispersion agree on the sign, and span 0.17 eV, or 46% of r²SCAN+rVV10's value."}], "states": [{"state": "the path's start", "is": "a minimum", "energy_eV": -0.31, "lengths_Å": {"Si81–Cl80": 3.69, "H83–Ge56": 4.24, "Si81–H83": 1.49, "Cl80–Ge56": 2.16}, "bonded_neighbours_Å": {"Ge56": "Cl80 2.16, Si48 2.41, Si51 2.46, Ge41 2.44", "Cl80": "Ge56 2.16", "Si81": "H83 1.49, H82 1.49, Si88 2.34, Si84 2.34", "H83": "Si81 1.49"}, "loewdin_charges_e": {"Ge56": 0.27, "Cl80": -0.21, "Si81": 0.23, "H83": -0.07, "mean of all atoms": 0.04}, "gap_eV": {"r²SCAN+rVV10": 1.48, "HSE06-D3(BJ)": 1.89}, "dipole_e_Å": -0.94}, {"state": "the saddle", "is": "a saddle", "energy_eV": 1.1, "lengths_Å": {"Si81–Cl80": 2.66, "H83–Ge56": 1.64, "Si81–H83": 1.68, "Cl80–Ge56": 3.05}, "angles_deg": {"H83–Si81–Cl80": 70, "Ge56–Cl80–Si81": 66, "Si81–H83–Ge56": 141, "Cl80–Ge56–H83": 59}, "imaginary_wavenumber_per_cm": 150, "bonded_neighbours_Å": {"Ge56": "H83 1.64, Si48 2.38, Si51 2.43, Ge41 2.43", "Cl80": "Si81 2.66", "Si81": "H82 1.50, H83 1.68, Si84 2.33, Si88 2.33, Cl80 2.66", "H83": "Ge56 1.64, Si81 1.68"}, "loewdin_charges_e": {"Ge56": 0.21, "Cl80": -0.49, "Si81": 0.38, "H83": -0.06, "mean of all atoms": 0.04}, "gap_eV": {"r²SCAN+rVV10": 1.5, "HSE06-D3(BJ)": 1.91}, "dipole_e_Å": -0.63}, {"state": "the path's end", "is": "a minimum", "energy_eV": -0.57, "lengths_Å": {"Si81–Cl80": 2.08, "H83–Ge56": 1.53, "Si81–H83": 3.36, "Cl80–Ge56": 4.34}, "bonded_neighbours_Å": {"Ge56": "H83 1.53, Si48 2.41, Si51 2.46, Ge41 2.45", "Cl80": "Si81 2.08", "Si81": "H82 1.49, Cl80 2.08, Si84 2.34, Si88 2.34", "H83": "Ge56 1.53"}, "loewdin_charges_e": {"Ge56": 0.06, "Cl80": -0.26, "Si81": 0.47, "H83": 0.02, "mean of all atoms": 0.04}, "gap_eV": {"r²SCAN+rVV10": 1.49, "HSE06-D3(BJ)": 1.9}, "dipole_e_Å": -0.78}, {"state": "the surface after the step", "is": "a minimum", "lengths_Å": {"H83–Ge56": 1.53}, "bonded_neighbours_Å": {"Ge56": "H83 1.53, Si48 2.40, Si51 2.45, Ge41 2.44", "H83": "Ge56 1.53"}, "loewdin_charges_e": {"Ge56": 0.06, "H83": 0.02, "mean of all atoms": 0.04}, "gap_eV": {"r²SCAN+rVV10": 1.49, "HSE06-D3(BJ)": 1.9}, "band_edges_from_the_vacuum_eV": {"r²SCAN+rVV10": {"highest_filled": -6.18, "lowest_empty": -4.69}, "HSE06-D3(BJ)": {"highest_filled": -6.46, "lowest_empty": -4.56}}, "dipole_e_Å": -0.8}, {"state": "the leaving gas", "is": "a molecule of Si₃H₇Cl", "lengths_Å": {"Si81–Cl80": 2.08}, "bonded_neighbours_Å": {"Cl80": "Si81 2.08", "Si81": "H82 1.49, Cl80 2.08, Si84 2.34, Si88 2.34"}, "loewdin_charges_e": {"Cl80": -0.26, "Si81": 0.48, "mean of all atoms": 0.05}, "homo_lumo_gap_eV": {"r²SCAN+rVV10": 5.41, "HSE06-D3(BJ)": 6.08}}], "vibrations_at_its_top": {"method": "r²SCAN+rVV10, harmonic, with imaginary wavenumbers written as negative", "moving_atoms": "H8ClSi3", "zero_point_energy_less_the_reactants_eV": 0.03, "wavenumbers_per_cm": [2254, 2254, 2240, 2237, 2211, 2188, 2097, 1742, 960, 937, 934, 909, 889, 854, 835, 798, 720, 574, 557, 531, 502, 449, 435, 365, 332, 214, 159, 146, 123, 107, 100, 81, 63, 47, 23, -148]}, "positions_Å": {"the saddle": "Ge41 4.23 4.12 13.99; Si48 1.43 1.31 13.83; Si51 5.09 0.40 15.07; Ge56 3.34 2.10 15.02; Cl80 0.88 3.41 16.23; Si81 2.83 2.98 17.97; H82 4.29 2.66 18.21; H83 3.05 2.01 16.62; Si84 2.60 5.28 18.30; H85 2.58 5.95 16.98; H86 1.35 5.49 19.05; H87 3.73 5.77 19.13; Si88 1.65 1.63 19.46; H89 2.17 2.09 20.78; H90 1.96 0.20 19.29; H91 0.19 1.89 19.39", "the surface after the step": "Ge41 4.20 4.07 13.94; Si48 1.46 1.30 13.82; Si51 4.99 0.47 15.12; Ge56 3.24 2.19 15.17; H83 2.83 2.53 16.60"}}, {"sort": "scission of its Si–H bond", "equation": "Si₃H₈ → SiH(SiH₃)₂* + H*", "reacting_bonds": {"where_the_path's_search_began": "with the molecule's Si brought to a Si atom bonded to one Cl, two Ge and one Si, and its H to a Ge atom bonded to one Cl, two Ge and one Si, across the bond between those", "bonds_to_form": ["Si81–Si49", "H83–Ge52"], "bonds_to_break": ["Si81–H83"], "bonds_free_to_break_or_stay": ["Si49–Ge52"]}, "outcome": "One saddle was found on the path.", "values": [{"quantity": "barrier, from the bound molecule to the highest saddle", "eV": {"r²SCAN+rVV10": 1.71, "HSE06-D3(BJ)": 1.65, "optB88-vdW": 1.61, "rev-vdW-DF2": 1.58, "ωB97M-V": 1.87}, "agreement": "The slab's 5 methods with dispersion span 0.29 eV, or 17% of r²SCAN+rVV10's value."}, {"quantity": "energy of the highest saddle, from the reactants apart", "eV": {"r²SCAN+rVV10": 1.4, "HSE06-D3(BJ)": 1.22, "optB88-vdW": 1.15, "rev-vdW-DF2": 1.27, "ωB97M-V": 1.48}, "agreement": "The slab's 5 methods with dispersion agree on the sign, and span 0.33 eV, or 24% of r²SCAN+rVV10's value."}, {"quantity": "reaction energy with all the products on the surface, from the reactants apart", "eV": {"r²SCAN+rVV10": 0.17, "HSE06-D3(BJ)": -0.06, "optB88-vdW": 0.05, "rev-vdW-DF2": 0.19, "ωB97M-V": 0.01}, "agreement": "The slab's 5 methods with dispersion disagree on the sign, and span 0.25 eV, or 147% of r²SCAN+rVV10's value."}], "states": [{"state": "the saddle", "is": "a saddle", "energy_eV": 1.4, "lengths_Å": {"Si81–Si49": 2.67, "H83–Ge52": 2.12, "Si81–H83": 1.81, "Si49–Ge52": 3.06}, "angles_deg": {"H83–Si81–Si49": 36, "Ge52–Si49–Si81": 78, "Si81–H83–Ge52": 135, "Si49–Ge52–H83": 30}, "imaginary_wavenumber_per_cm": 750, "bonded_neighbours_Å": {"Si49": "H83 1.61, Cl73 2.13, Si42 2.36, Si81 2.67, Ge41 2.41", "Ge52": "Cl76 2.21, Ge44 2.44, Ge45 2.45", "Si81": "H82 1.49, H83 1.81, Si88 2.34, Si84 2.35, Si49 2.67", "H83": "Si49 1.61, Si81 1.81"}, "loewdin_charges_e": {"Si49": 0.48, "Ge52": 0.16, "Si81": 0.24, "H83": 0.02, "mean of all atoms": 0.04}, "gap_eV": {"r²SCAN+rVV10": 1.48, "HSE06-D3(BJ)": 1.82}, "dipole_e_Å": -0.51}, {"state": "the path's end", "is": "a minimum", "energy_eV": 0.17, "lengths_Å": {"Si81–Si49": 2.36, "H83–Ge52": 1.56, "Si81–H83": 2.72, "Si49–Ge52": 3.61}, "bonded_neighbours_Å": {"Si49": "Cl73 2.12, Si81 2.36, Si42 2.38, Ge41 2.44", "Ge52": "H83 1.56, Cl76 2.16, Ge44 2.41, Ge45 2.42", "Si81": "H82 1.49, Si84 2.34, Si88 2.35, Si49 2.36", "H83": "Ge52 1.56"}, "loewdin_charges_e": {"Si49": 0.35, "Ge52": 0.41, "Si81": 0.12, "H83": -0.1, "mean of all atoms": 0.04}, "gap_eV": {"r²SCAN+rVV10": 1.55, "HSE06-D3(BJ)": 1.96}, "dipole_e_Å": -0.73}]}, {"sort": "a swap of its SiH₃ for the face's Cl", "equation": "Cl* + Si₃H₈ → SiH₃* + SiH₂(SiH₃)Cl", "reacting_bonds": {"where_the_path's_search_began": "in place of a Cl atom bonded to one Ge", "bonds_to_form": ["Si81–Cl80", "Si88–Ge56"], "bonds_to_break": ["Si81–Si88"], "bonds_free_to_break_or_stay": ["Cl80–Ge56"]}, "outcome": "Three saddles were found on the path.", "doubts": ["Some of these results are doubtful; see the notes after them."], "values": [{"quantity": "barrier, from the bound molecule to the highest saddle", "eV": {"r²SCAN+rVV10": 1.82, "HSE06-D3(BJ)": 1.84, "optB88-vdW": 1.78, "rev-vdW-DF2": 1.72, "ωB97M-V": 2.0}, "agreement": "The slab's 5 methods with dispersion span 0.28 eV, or 15% of r²SCAN+rVV10's value."}, {"quantity": "energy of the highest saddle, from the reactants apart", "eV": {"r²SCAN+rVV10": 1.5, "HSE06-D3(BJ)": 1.41, "optB88-vdW": 1.32, "rev-vdW-DF2": 1.41, "ωB97M-V": 1.61}, "agreement": "The slab's 5 methods with dispersion agree on the sign, and span 0.29 eV, or 19% of r²SCAN+rVV10's value."}, {"quantity": "reaction energy with all the products on the surface, from the reactants apart", "eV": {"r²SCAN+rVV10": -0.77, "HSE06-D3(BJ)": -0.92, "optB88-vdW": -0.89, "rev-vdW-DF2": -0.7, "ωB97M-V": -1.1}, "agreement": "The slab's 5 methods with dispersion agree on the sign, and span 0.40 eV, or 52% of r²SCAN+rVV10's value."}, {"quantity": "reaction energy with the by-product in the gas, from the reactants apart", "eV": {"r²SCAN+rVV10": -0.62, "HSE06-D3(BJ)": -0.67, "optB88-vdW": -0.63, "rev-vdW-DF2": -0.61, "ωB97M-V": -0.74}, "agreement": "The slab's 5 methods with dispersion agree on the sign, and span 0.13 eV, or 21% of r²SCAN+rVV10's value."}, {"quantity": "desorption energy of the by-product, which includes the surface's relaxation afterwards, with no barrier searched for", "eV": {"r²SCAN+rVV10": 0.15, "HSE06-D3(BJ)": 0.25, "optB88-vdW": 0.26, "rev-vdW-DF2": 0.09, "ωB97M-V": 0.36}, "agreement": "The slab's 5 methods with dispersion agree on the sign, and span 0.27 eV, or 180% of r²SCAN+rVV10's value."}], "notes": ["Where two minima follow each other on the path, the saddle between them wasn't located. They can differ in conformation or in bonding."], "states": [{"state": "saddle 2", "is": "a saddle", "energy_eV": 1.5, "lengths_Å": {"Si81–Cl80": 3.66, "Si88–Ge56": 2.52, "Si81–Si88": 2.46, "Cl80–Ge56": 3.39}, "angles_deg": {"Si88–Si81–Cl80": 61, "Ge56–Cl80–Si81": 74, "Si81–Si88–Ge56": 116, "Cl80–Ge56–Si88": 65}, "imaginary_wavenumber_per_cm": 748, "bonded_neighbours_Å": {"Ge56": "Si48 2.42, Si51 2.43, Si88 2.52, Ge41 2.43", "Cl80": "none", "Si81": "H83 1.48, H82 1.49, Si84 2.34, Si88 2.46", "Si88": "H90 1.47, H91 1.47, H89 1.53, Si81 2.46, Ge56 2.52"}, "loewdin_charges_e": {"Ge56": 0.03, "Cl80": -0.53, "Si81": 0.36, "Si88": 0.43, "mean of all atoms": 0.04}, "gap_eV": {"r²SCAN+rVV10": 1.42, "HSE06-D3(BJ)": 1.83}, "dipole_e_Å": -0.3}, {"state": "the path's end", "is": "a minimum", "energy_eV": -0.77, "lengths_Å": {"Si81–Cl80": 2.1, "Si88–Ge56": 2.39, "Si81–Si88": 4.06, "Cl80–Ge56": 3.8}, "bonded_neighbours_Å": {"Ge56": "Si88 2.39, Si48 2.42, Si51 2.45, Ge41 2.46", "Cl80": "Si81 2.10", "Si81": "H83 1.48, H82 1.48, Cl80 2.10, Si84 2.35", "Si88": "H90 1.48, H91 1.48, H89 1.48, Ge56 2.39"}, "loewdin_charges_e": {"Ge56": -0.07, "Cl80": -0.25, "Si81": 0.58, "Si88": 0.46, "mean of all atoms": 0.04}, "gap_eV": {"r²SCAN+rVV10": 1.52, "HSE06-D3(BJ)": 1.93}, "dipole_e_Å": -0.51}, {"state": "the surface after the step", "is": "a minimum", "lengths_Å": {"Si88–Ge56": 2.39}, "bonded_neighbours_Å": {"Ge56": "Si88 2.39, Si48 2.41, Si51 2.45, Ge41 2.46", "Si88": "H90 1.48, H91 1.48, H89 1.48, Ge56 2.39"}, "loewdin_charges_e": {"Ge56": -0.08, "Si88": 0.47, "mean of all atoms": 0.04}, "gap_eV": {"r²SCAN+rVV10": 1.49, "HSE06-D3(BJ)": 1.9}, "band_edges_from_the_vacuum_eV": {"r²SCAN+rVV10": {"highest_filled": -6.03, "lowest_empty": -4.54}, "HSE06-D3(BJ)": {"highest_filled": -6.31, "lowest_empty": -4.41}}, "dipole_e_Å": -0.7}], "notes_on_the_results": {"doubts": ["Another proposed path, which might be lower, came to nothing in DFT. A fragment took another site first."]}}], "other_sorts_that_were_searched": [{"sort": "scission of its Si–SiH₃ bond", "equation": "Si₃H₈ → SiH₂(SiH₃)* + SiH₃*", "outcome": "The potential ranked it behind those above, so DFT didn't follow it."}, {"sort": "a reaction in which the face's Ge–Cl bond parts", "equation": "Si₃H₈ → Si₂H₅* + SiH₃(Cl)*, with what it took from the face in brackets", "outcome": "In DFT its product fell back, with no barrier."}], "rates": {"about": "Rates are by transition-state theory, from each named method's energies on r²SCAN+rVV10's structures, with a value for each temperature. The spread is the range of the methods' logarithms. rev-vdW-DF2 and optB88-vdW are close kin, so their agreement shows little. Gases are ideal, with their translation, rigid rotation, symmetry number and spin. Calculated vibrations are r²SCAN+rVV10's harmonic ones, of the whole molecule and of the surface's light atoms that it engages. A small imaginary one counts as real, and any under 50 cm⁻¹ is raised to that. Estimated vibrations come from a rule of ours, which turns a gas's rigid motions into soft vibrations and is fitted to calculated ones, so their prefactors are only typical ones. On 919 calculated states, most of them outside that fit, it misses the free energy's thermal part by 12% on average (about 13-fold in a rate at 280 °C), and by far more with bulky ligands, so it's shifted to match a like calculated state where there is one. Every site is taken to cover 0.2 nm², to match the calculated one, to ignore its neighbours and to trap each molecule that strikes it while it's empty. Desorption follows from that by detailed balance. “At once” marks a constant over kT/h, about 10¹³ s⁻¹, where this theory fails and no spread is given. A reaction's rate is how fast an unreacted site is converted for good, if that were its only reaction. A product can fall back until its by-product leaves, or until a further step uses it up, which is assumed to take a second. Only the time that a site spends unreacted is counted, so a rate can exceed that step's. The rate includes the wait for a molecule, so it can't exceed the collisions, and methods that all reach that limit may still differ on the barrier. Tunnelling, other conformers and a weakly bound molecule's free gliding are left out, so the spread isn't the whole error. These are single steps on an ideal face, and not rates of growth.", "celsius": [150, 250, 350, 450], "gas_pressure_Pa": 10, "log10_collisions_with_a_site_per_second": [4.4, 4.4, 4.3, 4.3], "the_whole_molecule": {"vibrations": "calculated", "entropy_of_adsorption_J_per_mol_K_at_250_C_and_1_bar": -153, "desorption": {"log10_rate_constant_per_second": {"r²SCAN+rVV10": ["at once", "at once", "at once", "at once"], "rev-vdW-DF2": ["at once", "at once", "at once", "at once"], "optB88-vdW": [12.0, 12.8, "at once", "at once"], "HSE06-D3(BJ)": [12.3, "at once", "at once", "at once"], "ωB97M-V": [12.9, "at once", "at once", "at once"]}}, "log10_share_of_sites_taken_if_it_did_not_react": {"r²SCAN+rVV10": [-9.3, -9.8, -10.1, -10.4], "rev-vdW-DF2": [-9.3, -9.8, -10.1, -10.4], "optB88-vdW": [-7.6, -8.4, -9.0, -9.4], "HSE06-D3(BJ)": [-7.9, -8.7, -9.2, -9.6], "ωB97M-V": [-8.4, -9.1, -9.6, -9.9], "spread": [1.7, 1.4, 1.1, 1.0]}}, "reactions": [{"equation": "Cl* + Si₃H₈ → H* + SiH(SiH₃)₂Cl", "vibrations": "calculated", "over_its_transition_state_from_the_bound_molecule": {"log10_prefactor_per_second_at_250_C": 10.8, "arrhenius_activation_energy_eV_at_250_C": {"r²SCAN+rVV10": 1.4, "rev-vdW-DF2": 1.33, "optB88-vdW": 1.32, "HSE06-D3(BJ)": 1.37, "ωB97M-V": 1.34}, "log10_rate_constant_per_second": {"r²SCAN+rVV10": [-5.9, -2.7, -0.5, 1.0], "rev-vdW-DF2": [-5.0, -2.0, 0.1, 1.6], "optB88-vdW": [-4.9, -1.9, 0.1, 1.6], "HSE06-D3(BJ)": [-5.5, -2.4, -0.3, 1.2], "ωB97M-V": [-5.2, -2.1, -0.1, 1.4], "spread": [1.0, 0.8, 0.6, 0.6]}}, "log10_reverse_rate_constant_per_second": {"r²SCAN+rVV10": [-8.1, -4.4, -1.8, 0.1], "rev-vdW-DF2": [-7.0, -3.4, -1.0, 0.7], "optB88-vdW": [-6.7, -3.2, -0.8, 0.9], "HSE06-D3(BJ)": [-7.7, -4.0, -1.5, 0.3], "ωB97M-V": [-8.2, -4.4, -1.8, 0.0], "spread": [1.5, 1.2, 1.0, 0.9]}, "desorption_of_its_by_product": {"log10_rate_constant_per_second": {"r²SCAN+rVV10": ["at once", "at once", "at once", "at once"], "rev-vdW-DF2": ["at once", "at once", "at once", "at once"], "optB88-vdW": [12.1, "at once", "at once", "at once"], "HSE06-D3(BJ)": [12.4, "at once", "at once", "at once"], "ωB97M-V": ["at once", "at once", "at once", "at once"]}}, "log10_chance_that_a_colliding_molecule_reacts_before_it_leaves": {"r²SCAN+rVV10": [-19.6, -16.9, -15.0, -13.6], "rev-vdW-DF2": [-18.7, -16.1, -14.4, -13.1], "optB88-vdW": [-16.9, -14.7, -13.2, -12.1], "HSE06-D3(BJ)": [-17.9, -15.5, -13.9, -12.6], "ωB97M-V": [-18.1, -15.6, -14.0, -12.7], "spread": [2.7, 2.2, 1.8, 1.5]}, "log10_rate_per_site_per_second_if_it_were_the_only_reaction": {"r²SCAN+rVV10": [-15.2, -12.5, -10.7, -9.3], "rev-vdW-DF2": [-14.2, -11.8, -10.0, -8.8], "optB88-vdW": [-12.5, -10.3, -8.9, -7.8], "HSE06-D3(BJ)": [-13.5, -11.1, -9.5, -8.3], "ωB97M-V": [-13.6, -11.3, -9.6, -8.4], "spread": [2.7, 2.2, 1.8, 1.5]}}, {"equation": "Si₃H₈ → SiH(SiH₃)₂* + H*", "note": "By r²SCAN+rVV10 at 250 °C its product mostly falls back, so its rate rests on the assumed further step, and would be higher if that is quicker.", "vibrations": "calculated and estimated", "over_its_transition_state_from_the_bound_molecule": {"log10_prefactor_per_second_at_250_C": 10.8, "log10_rate_constant_per_second": {"r²SCAN+rVV10": [-8.7, -5.0, -2.4, -0.6], "rev-vdW-DF2": [-7.2, -3.7, -1.4, 0.3], "optB88-vdW": [-7.6, -4.0, -1.7, 0.1], "HSE06-D3(BJ)": [-8.0, -4.4, -2.0, -0.2], "ωB97M-V": [-10.6, -6.5, -3.7, -1.7], "spread": [3.4, 2.8, 2.3, 2.0]}}, "log10_rate_per_site_per_second_if_it_were_the_only_reaction": {"r²SCAN+rVV10": [-18.0, -16.2, -15.9, -15.7], "rev-vdW-DF2": [-17.0, -16.4, -16.0, -15.8], "optB88-vdW": [-15.5, -15.0, -14.9, -14.8], "HSE06-D3(BJ)": [-15.9, -14.1, -14.0, -14.1], "ωB97M-V": [-19.0, -15.6, -14.6, -14.5], "spread": [3.5, 2.3, 2.0, 1.7]}}, {"equation": "Cl* + Si₃H₈ → SiH₃* + SiH₂(SiH₃)Cl", "vibrations": "calculated and estimated", "over_its_transition_state_from_the_bound_molecule": {"log10_prefactor_per_second_at_250_C": 10.8, "log10_rate_constant_per_second": {"r²SCAN+rVV10": [-10.6, -6.5, -3.7, -1.7], "rev-vdW-DF2": [-9.5, -5.6, -3.0, -1.1], "optB88-vdW": [-10.1, -6.1, -3.4, -1.5], "HSE06-D3(BJ)": [-10.9, -6.8, -3.9, -1.9], "ωB97M-V": [-12.8, -8.3, -5.2, -3.0], "spread": [3.3, 2.7, 2.2, 1.9]}}, "log10_rate_per_site_per_second_if_it_were_the_only_reaction": {"r²SCAN+rVV10": [-19.9, -16.3, -13.9, -12.1], "rev-vdW-DF2": [-18.8, -15.4, -13.1, -11.4], "optB88-vdW": [-17.7, -14.6, -12.4, -10.8], "HSE06-D3(BJ)": [-18.8, -15.5, -13.2, -11.5], "ωB97M-V": [-21.2, -17.4, -14.8, -12.9], "spread": [3.5, 2.8, 2.4, 2.1]}}]}, "run_times": ["placing of the adsorbate's starts, by geometry alone: 3 s on 4 vCPUs (AMD EPYC).", "relaxations with a learned potential, and not DFT, 2 runs (91 atoms): 1 to 30 s each on one shared H100.", "anneals by molecular dynamics, and relaxations with a learned potential, and not DFT, 4 runs (80 to 91 atoms): 37 to 77 s each on one shared H100.", "search for poses with the learned potential PET-MAD-S 1.6.0 and D3 (91 atoms): 1,976 s on 16 vCPUs (AMD EPYC).", "r²SCAN+rVV10 relaxation, with the learned potential PET-MAD choosing the steps, 16 runs (80 to 91 atoms): 43 to 754 s each on 16 vCPUs (AMD EPYC, Intel Xeon).", "r²SCAN+rVV10 single point, with a search for lower electronic states, 29 runs (80 to 91 atoms): 80 to 403 s each on 16 vCPUs (AMD EPYC, Intel Xeon).", "r²SCAN+rVV10 relaxation of a molecule in the DFT code, with the learned potential PET-MAD choosing the steps, 3 runs (8 to 11 atoms): 29 to 46 s each on 8 vCPUs (AMD EPYC, Intel Xeon).", "r²SCAN+rVV10 single point of a molecule in the DFT code, with a search for lower electronic states, 3 runs (8 to 11 atoms): 24 to 36 s each on 8 vCPUs (AMD EPYC).", "search for the step's paths with the learned potential PET-MAD and D3(BJ), 4 runs (91 atoms): 2,556 to 4,278 s each on 16 vCPUs (AMD EPYC).", "first guesses at the step's saddles with the learned potential PET-MAD and D3(BJ), 4 runs (91 atoms): 289 to 480 s each on 16 vCPUs (AMD EPYC).", "searches for saddles and their ends with a learned potential, and not DFT, 12 runs (91 atoms): 14 to 435 s each on one shared H100.", "turning groups about their bonds, with no energies, 4 runs: 3 s each on 4 vCPUs (AMD EPYC).", "checks of the proposed structures with the learned potential PET-MAD and D3(BJ), 4 runs (91 atoms): 65 to 155 s each on 8 vCPUs (AMD EPYC).", "r²SCAN+rVV10 search for saddles and their ends in the DFT code, with the learned potential PET-MAD choosing the steps, 4 runs (91 atoms): 772 to 2,838 s each on 32 vCPUs (AMD EPYC, Intel Xeon).", "rev-vdW-DF2 single point of a molecule in the DFT code, with a search for lower electronic states, 3 runs (8 to 11 atoms): 35 to 79 s each on 8 vCPUs (Intel Xeon).", "optB88-vdW single point of a molecule in the DFT code, with a search for lower electronic states, 3 runs (8 to 11 atoms): 28 to 80 s each on 8 vCPUs (Intel Xeon).", "HSE06-D3(BJ) single point of a molecule in the DFT code, with a search for lower electronic states, 3 runs (8 to 11 atoms): 43 to 92 s each on 8 vCPUs (Intel Xeon).", "ωB97M-V single point of a molecule in the DFT code, with a search for lower electronic states, 3 runs (8 to 11 atoms): 153 to 272 s each on 8 vCPUs (Intel Xeon).", "rev-vdW-DF2 single point, with a search for lower electronic states, 2 runs (80 to 91 atoms): 77 to 215 s each on 16 vCPUs (AMD EPYC, Intel Xeon).", "optB88-vdW single point, with a search for lower electronic states, 2 runs (80 to 91 atoms): 76 to 190 s each on 16 vCPUs (AMD EPYC, Intel Xeon).", "HSE06-D3(BJ) single point, with a search for lower electronic states, 2 runs (80 to 91 atoms): 805 to 828 s each on 16 vCPUs (AMD EPYC).", "ωB97M-V single point, with a search for lower electronic states, 2 runs (80 to 91 atoms): 2,303 to 3,944 s each on 16 vCPUs (AMD EPYC, Intel Xeon).", "rev-vdW-DF2 single points on 6 structures in the DFT code, with a search for lower electronic states (91 atoms): 1,481 s on 16 vCPUs (Intel Xeon).", "optB88-vdW single points on 6 structures in the DFT code, with a search for lower electronic states (91 atoms): 1,215 s on 16 vCPUs (Intel Xeon).", "HSE06-D3(BJ) single points on 6 structures in the DFT code, with a search for lower electronic states (91 atoms): 9,015 s on 16 vCPUs (Intel Xeon).", "ωB97M-V single points on 6 structures in the DFT code, with a search for lower electronic states (91 atoms): 37,777 s on 16 vCPUs (Intel Xeon).", "rev-vdW-DF2 single points on 4 structures in the DFT code, with a search for lower electronic states (91 atoms): 266 s on 16 vCPUs (AMD EPYC).", "optB88-vdW single points on 4 structures in the DFT code, with a search for lower electronic states (91 atoms): 508 s on 16 vCPUs (Intel Xeon).", "HSE06-D3(BJ) single points on 4 structures in the DFT code, with a search for lower electronic states (91 atoms): 5,915 s on 16 vCPUs (Intel Xeon).", "ωB97M-V single points on 4 structures in the DFT code, with a search for lower electronic states (91 atoms): 13,461 s on 16 vCPUs (Intel Xeon).", "rev-vdW-DF2 single points on 3 structures in the DFT code, with a search for lower electronic states (91 atoms): 566 s on 16 vCPUs (Intel Xeon).", "optB88-vdW single points on 3 structures in the DFT code, with a search for lower electronic states (91 atoms): 559 s on 16 vCPUs (Intel Xeon).", "HSE06-D3(BJ) single points on 3 structures in the DFT code, with a search for lower electronic states (91 atoms): 3,184 s on 16 vCPUs (Intel Xeon).", "ωB97M-V single points on 3 structures in the DFT code, with a search for lower electronic states (91 atoms): 19,343 s on 16 vCPUs (Intel Xeon).", "r²SCAN+rVV10 force constants by finite differences in the DFT code, 5 runs (80 to 91 atoms): 266 to 3,334 s each on 16 vCPUs (Intel Xeon).", "r²SCAN+rVV10 force constants by finite differences in the DFT code, 2 runs (11 atoms): 355 to 387 s each on 8 vCPUs (AMD EPYC)."]}